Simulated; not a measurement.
{"material": "amorphous Al₅₃Y₄₇ oxide", "family": "amorphous high-κ oxides", "design": {"base": "Al", "second": "Y", "second_percent": 47, "third": null, "third_percent": 0, "fourth": null, "fourth_percent": 0, "nitrogen": 0}, "nominal_atomic_percent": {"Al": 21.2, "O": 60.0, "Y": 18.8}, "method": "One cell of this glass, which learned potentials quenched from the melt and DFT then relaxed. One cell's values scatter about the glass's. Springs kept the hot anions from pairing. So fast a quench leaves more disorder than a real glass has, and the composition may really crystallise or unmix. VASP then calculated the cells in r²SCAN+rVV10 at one k-point, without spin. A cell counts as relaxed if no force is over 0.15 eV/Å. A learned potential proposes how the ions follow a strain or a field, and directions in which it slides are pinned. That can leave one cell's modulus a fifth too high. The moduli are Voigt's averages, an upper bound. Neighbours are counted within 1.32 times the cation's usual distance to its three nearest anions, and their means are over the cations. The mean bond length averages each kind of bond's median. The formation energy is from the elements' crystals and molecules, whose runs had their own cutoff and k-meshes, with no correction. The electrons' responses are plain r²SCAN's. The spectrum is of independent electrons on a finer mesh, with the empty bands raised by HSE06's shift. Tauc's line is fitted where α is 30,000 to 200,000 per cm, and no gap is given where it ends well below the cells' lowest transitions. The index is at 633 nm, from ε∞ in a finite field, with that spectrum's dispersion.", "check_against_measurements": {"summary": "Against measurements on dense films and bulk glasses of oxides and oxynitrides, this method's mean error, and its root-mean-square error in a change, were: density 1% low and 5% (45 cases); Young's modulus 18% low and 21% (29 cases); index 1% high and 3% (34 cases); dielectric constant κ 3% low and 37% (76 cases); Tauc gap 13% low and 23% (31 cases, and 1 with no value). Over amorphous materials of all sorts, they were 1% high and 2% for 50 bond lengths, and 1% high and 13% for 53 coordination numbers. No formation energy or thermal conductivity was compared.", "properties": {"density": {"bar": "met", "least_change_taken_as_resolved": "12%"}, "Young's modulus": {"bar": "missed, with an error in a change of 21% (23% among films), against a bar of 11% and 64% for predicting no change", "least_change_taken_as_resolved": "26%"}, "refractive index": {"bar": "missed, with an error in a change of 4.1% among films, against a bar of 3.5% and 19% for predicting no change", "least_change_taken_as_resolved": "7%"}, "dielectric constant κ": {"bar": "missed, with an error in a change of 37% (45% among films), against a bar of 15% and 90% for predicting no change", "least_change_taken_as_resolved": "57%"}, "Tauc gap": {"bar": "missed, with an error in a change of 23%, against a bar of 9% and 39% for predicting no change", "least_change_taken_as_resolved": "26%"}, "mean bond length": {"bar": "missed, with an error in a change of 2.7% among films, against a bar of 2% and 22% for predicting no change", "least_change_taken_as_resolved": "4%"}, "mean coordination number": {"bar": "missed, with an error in a change of 13% (15% among films), against a bar of 10% and 69% for predicting no change", "least_change_taken_as_resolved": "17%"}}}, "atoms_in_the_cell": {"Al": 22, "O": 60, "Y": 18}, "density_g_per_cm3": 4.203, "youngs_modulus_gpa": 124.391, "mean_coordination": 5.4, "mean_bond_length_angstrom": 2.071, "formation_energy_ev_per_atom": -3.512, "static_dielectric_constant": 12.37, "refractive_index": 1.83, "tauc_gap_ev": 5.585, "bulk_modulus_gpa": 103.484, "shear_modulus_gpa": 47.855, "electronic_dielectric_constant": 3.278, "hse06_gap_between_levels_at_gamma_ev": 5.052, "failures": [], "structure_from_the_learned_potential": {"cubic_cell_side_angstrom": 10.761, "positions_angstrom": {"Al": [[1.073, 10.559, 2.349], [8.303, 7.704, 1.404], [5.545, 6.502, 2.17], [10.634, 4.519, 8.192], [6.354, 2.197, 1.421], [1.213, 6.495, 9.536], [8.38, 2.678, 7.442], [8.505, 5.419, 5.977], [1.334, 1.984, 4.537], [2.486, 9.782, 5.152], [2.732, 3.753, 9.592], [9.599, 5.933, 3.245], [3.518, 8.929, 1.944], [3.03, 5.806, 1.19], [7.688, 0.312, 8.809], [9.651, 9.154, 3.544], [9.381, 1.03, 4.834], [8.199, 8.808, 6.223], [1.176, 7.35, 3.015], [5.286, 1.704, 9.213], [5.202, 7.105, 10.262], [3.512, 6.962, 7.731]], "O": [[10.441, 2.46, 4.113], [6.282, 8.122, 9.314], [10.091, 5.273, 6.703], [8.504, 5.07, 4.268], [7.595, 6.923, 6.383], [6.138, 0.072, 9.598], [7.632, 9.813, 7.604], [1.322, 9.094, 6.253], [9.257, 9.897, 5.258], [0.468, 5.612, 2.716], [7.556, 3.424, 1.598], [7.608, 3.97, 6.493], [4.303, 8.549, 0.229], [2.45, 7.347, 1.776], [7.31, 5.37, 9.174], [6.721, 9.203, 5.302], [5.169, 2.185, 0.148], [2.998, 4.527, 2.389], [8.727, 8.446, 10.646], [2.245, 3.345, 5.12], [2.254, 2.615, 0.129], [2.033, 6.787, 4.529], [1.839, 6.369, 7.858], [10.165, 3.216, 0.753], [8.889, 6.11, 1.657], [7.865, 1.537, 4.085], [7.306, 0.708, 1.408], [1.838, 1.544, 2.88], [9.676, 8.277, 7.298], [9.316, 0.351, 9.357], [1.072, 0.035, 9.007], [2.406, 10.265, 1.037], [5.282, 0.965, 5.778], [10.296, 0.097, 3.419], [6.629, 7.311, 1.04], [9.398, 1.491, 6.577], [1.33, 8.157, 9.897], [4.742, 7.878, 2.908], [2.188, 5.29, 10.473], [9.437, 3.308, 8.718], [4.145, 9.31, 5.365], [4.714, 5.848, 0.775], [4.359, 6.282, 6.347], [4.251, 3.3, 8.64], [4.962, 3.774, 5.745], [2.192, 9.505, 3.424], [4.786, 10.361, 2.13], [6.994, 1.962, 8.32], [1.33, 3.541, 8.504], [8.126, 8.908, 2.654], [0.017, 0.6, 0.993], [5.665, 5.539, 3.634], [4.418, 6.14, 8.977], [4.041, 0.723, 8.343], [10.346, 5.787, 9.447], [0.116, 8.743, 2.14], [10.076, 7.445, 4.164], [1.971, 0.734, 5.599], [5.363, 2.209, 2.903], [3.755, 8.643, 7.967]], "Y": [[9.146, 1.661, 2.075], [1.071, 3.613, 2.076], [6.056, 0.13, 3.952], [6.315, 9.599, 0.599], [6.647, 3.571, 4.269], [5.346, 9.968, 7.204], [10.6, 10.327, 7.253], [10.595, 9.507, 10.658], [3.423, 5.023, 4.538], [5.668, 4.82, 7.694], [3.663, 2.143, 6.521], [0.583, 7.112, 6.135], [5.426, 7.565, 4.929], [3.592, 1.433, 1.587], [8.605, 4.584, 0.008], [2.918, 9.75, 9.572], [0.244, 1.904, 9.86], [8.158, 7.368, 8.761]]}}, "structure_relaxed_by_dft": {"cubic_cell_side_angstrom": 10.761, "positions_angstrom": {"Al": [[1.071, 10.557, 2.354], [8.31, 7.712, 1.403], [5.557, 6.502, 2.165], [10.631, 4.511, 8.194], [6.351, 2.206, 1.416], [1.218, 6.491, 9.533], [8.378, 2.68, 7.446], [8.508, 5.411, 5.977], [1.328, 1.976, 4.542], [2.484, 9.779, 5.145], [2.731, 3.743, 9.594], [9.594, 5.939, 3.258], [3.51, 8.928, 1.934], [3.033, 5.8, 1.179], [7.687, 0.305, 8.81], [9.641, 9.151, 3.557], [9.377, 1.026, 4.837], [8.204, 8.802, 6.227], [1.193, 7.363, 3.012], [5.286, 1.707, 9.21], [5.212, 7.105, 10.255], [3.511, 6.967, 7.727]], "O": [[10.437, 2.452, 4.111], [6.286, 8.124, 9.301], [10.094, 5.266, 6.704], [8.505, 5.051, 4.268], [7.618, 6.921, 6.387], [6.128, 0.068, 9.588], [7.632, 9.81, 7.603], [1.324, 9.093, 6.25], [9.25, 9.901, 5.259], [0.467, 5.624, 2.728], [7.561, 3.424, 1.605], [7.605, 3.97, 6.501], [4.308, 8.55, 0.222], [2.455, 7.34, 1.767], [7.31, 5.371, 9.182], [6.724, 9.198, 5.309], [5.166, 2.186, 0.144], [2.998, 4.521, 2.38], [8.734, 8.451, 10.644], [2.251, 3.337, 5.095], [2.25, 2.611, 0.135], [2.034, 6.797, 4.531], [1.841, 6.37, 7.856], [10.163, 3.216, 0.771], [8.898, 6.12, 1.663], [7.861, 1.522, 4.078], [7.298, 0.715, 1.393], [1.836, 1.523, 2.889], [9.686, 8.29, 7.309], [9.317, 0.348, 9.36], [1.078, 0.036, 9.015], [2.39, 10.25, 1.033], [5.29, 0.983, 5.773], [10.308, 0.085, 3.427], [6.639, 7.31, 1.031], [9.392, 1.493, 6.576], [1.345, 8.154, 9.898], [4.745, 7.883, 2.893], [2.19, 5.286, 10.468], [9.432, 3.307, 8.726], [4.158, 9.348, 5.336], [4.716, 5.858, 0.772], [4.358, 6.288, 6.344], [4.249, 3.299, 8.644], [4.958, 3.783, 5.748], [2.188, 9.485, 3.416], [4.77, 10.366, 2.12], [6.991, 1.958, 8.321], [1.331, 3.538, 8.503], [8.118, 8.923, 2.65], [0.013, 0.593, 1.003], [5.667, 5.543, 3.631], [4.418, 6.147, 8.976], [4.038, 0.732, 8.332], [10.35, 5.781, 9.448], [0.107, 8.721, 2.157], [10.038, 7.444, 4.194], [1.968, 0.727, 5.602], [5.36, 2.209, 2.9], [3.758, 8.65, 7.948]], "Y": [[9.136, 1.651, 2.081], [1.066, 3.615, 2.104], [6.039, 0.114, 3.949], [6.316, 9.602, 0.6], [6.64, 3.557, 4.273], [5.351, 9.978, 7.198], [10.61, 10.335, 7.256], [10.61, 9.507, 10.654], [3.43, 5.025, 4.534], [5.669, 4.824, 7.697], [3.661, 2.151, 6.522], [0.577, 7.115, 6.145], [5.41, 7.577, 4.921], [3.588, 1.45, 1.593], [8.61, 4.592, 0.021], [2.93, 9.76, 9.566], [0.24, 1.901, 9.875], [8.166, 7.368, 8.763]]}}, "run_times": ["melt and quench on the learned potential PET-MAD-S 1.6 (with VASP's single points, to correct its pressure), 6 runs (100 atoms): 2,817 to 8,930 s each on 4 vCPUs (AMD EPYC, Intel Xeon).", "r²SCAN+rVV10 relaxation in VASP, 6 runs (100 atoms): 352 to 1,334 s each on 16 vCPUs (AMD EPYC, Intel Xeon).", "r²SCAN response to a field in VASP, 4 runs (100 atoms): 1,122 to 1,888 s each on 16 vCPUs (AMD EPYC, Intel Xeon).", "r²SCAN+rVV10 force constants in VASP, 4 runs (100 atoms): 449 to 742 s each on 16 vCPUs (AMD EPYC).", "r²SCAN+rVV10 elastic constants in VASP, 6 runs (100 atoms): 726 to 1,577 s each on 16 vCPUs (AMD EPYC, Intel Xeon).", "HSE06 levels in VASP, 4 runs (100 atoms): 194 to 300 s each on 16 vCPUs (AMD EPYC, Intel Xeon).", "r²SCAN optical spectrum in VASP, 4 runs (100 atoms): 427 to 1,645 s each on 16 vCPUs (AMD EPYC, Intel Xeon)."]}